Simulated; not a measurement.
{"subject": "a clean grain boundary", "material": "Ti (hcp)", "boundary": "Σ13 (31-40)[0001] symmetric tilt boundary", "method": "Plane-wave PAW DFT in our DFT code, at 0 K, without vibrations or spin–orbit coupling, with r²SCAN from a ferromagnetic start, as it made the boundary magnetic. The cell is a periodic bicrystal of 76 atoms, with two equivalent boundaries about 13 Å apart. r²SCAN relaxed its atoms (to 0.01 eV/Å, from a shaken start in place of the program's test for saddles) and its third vector, with the other two held at r²SCAN's bulk lattice. The boundary's energy is the bicrystal's excess over the perfect crystal, on the same k-points in the plane. The work of separation is the energy to part one boundary into two faces in the same repeat, so it has no plastic work and no larger reconstruction. The faces are as the cut leaves them, and may keep part of the boundary. r²SCAN relaxed the faces on a coarser mesh, and their energy is on the bicrystal's. The values in PBEsol and RPBE are single points on r²SCAN's structures, scaled evenly to each method's own bulk volume. The bicrystal's mesh has 64 k-points, a Gaussian smearing of 0.15 eV is extrapolated to none, and the smooth cutoff's middle is 450 eV in r²SCAN, 450 eV in PBEsol and 450 eV in RPBE. The search for lower electronic states was on for these energies.", "search": "Potentials only proposed the structures. 11,446 trials, many with annealing, varied the grains' slide and the boundary's number of atoms, in repeats of up to 2 coincidence cells. Most ran on the learned potential NEP89, and the learned potential PET-MAD ranked the best. The first two searches, which were independent, did not end on the same energy. r²SCAN relaxed 3 candidates, and this is the lowest that ended soundly, or the simplest within 0.003 J/m² plus 0.7% of it. The cut is the weakest that the potential found among 76 flat and wavy ones, with the two weakest compared in r²SCAN.", "lab_check": "This sort missed its lab check, of clean boundaries in metals. The median of three of our higher-energy boundaries stood for a polycrystal. The energies were measured hot, and ours are at 0 K. Works of separation are unchecked.", "our_tests": "These are of samples from all our crystals. Of 62 boundaries searched again, about three times as long and from other seeds, 4 fell by 3 to 5% in energy and no other by over 1%. In 30, grains 1.7 times as thick changed the energy by 1.3% on average (at most 6.5%), and the excess volume by 0.03 Å (10% of its mean). Relaxing 13 again, with no symmetry and the program's own tolerances and test for saddles, left 12 within 0.5%, while one grain of the other transformed. On six, VASP's r²SCAN was within 3% of our DFT code's in the work of separation, and in the energy within 4%, or 0.003 J/m² for a twin of 0.02.", "doubts": ["In our r²SCAN single points the ω phase lies about 15 meV an atom below hcp, so an ω-like core would be favoured.", "Some of these results are doubtful; see the notes after them."], "geometry": {"relation": "The upper grain is the lower one turned by 180° about the boundary's normal.", "disorientation_deg": 27.8, "lower_grain's_directions": {"x": "[0001]", "y": "[5-720]"}, "r²SCAN_lattice_constants_A": [2.936, 2.936, 4.638], "in_series": ["symmetric tilt about [0001], at 32.2° (the tilt angle, which is 0° on (11-20))", "twins by 180° about the boundary's normal"]}, "boundary_energy_J_m2": {"r²SCAN": 0.522, "PBEsol": 0.528, "RPBE": 0.562}, "work_of_separation_J_m2": {"r²SCAN": 3.64, "PBEsol": 4.2, "RPBE": 3.35}, "agreement": "The methods agree on the sign of the boundary's energy, and span 8% of r²SCAN's value. The methods agree on the sign of the work of separation, and span 23% of r²SCAN's value.", "r²SCAN_plain_faces": {"about": "r²SCAN relaxed the perfect crystal's slab, 14 Å thick or more and in its smallest repeat, at the flat cut on this plane that the potential found weakest. Where the grains' planes differ, it's the mean of their two slabs. The work to those faces is the work of that cleaving less the boundary's energy.", "work_of_cleaving_the_perfect_crystal_J_m2": 4.1, "work_of_separation_to_those_faces_J_m2": 3.58}, "r²SCAN_form": {"about": "A bond joins atoms within 3.52 Å. An atom is disturbed if its nearest shells, of twelve or more atoms, lie, as a root mean square, over a tenth of the shortest bond from their places in either grain. A hole's radius is the distance from its middle to the nearest nucleus. Counts are for one boundary.", "excess_volume_A3_per_A2": 0.05, "repeat_in_coincidence_cells": 1, "repeat's_area_A2": 49.1, "the_boundary's_plane_is": "a glide plane", "disturbed_atoms_per_nm2": 40.7, "net_bonds_missing_per_nm2": 0.0, "bonds_cut_in_separation_per_nm2": 50.9, "shortest_distances_A": {"bicrystal": {"Ti–Ti": 2.59}, "bulk": {"Ti–Ti": 2.87}}, "roomiest_hole's_radius_A": {"bicrystal": 2.04, "bulk": 2.05}}, "r²SCAN_sites": {"about": "The 12 most disturbed of the boundary's unlike sites, and then the bulk's.", "columns": ["element", "height_over_the_boundary_A", "in_each_repeat", "bonds", "shortest_bond_A", "mean_bond_A", "voronoi_volume_A3", "moment_muB"], "rows": [["Ti", 0.7, 2, 13, 2.59, 2.95, 16.9, 0.52], ["Ti", 0.6, 2, 11, 2.67, 2.83, 16.3, 0.52], ["Ti", 0.79, 2, 14, 2.73, 3.03, 18.4, 0.34], ["Ti", 0.61, 2, 11, 2.62, 2.88, 17.2, 0.09], ["Ti", 2.07, 2, 11, 2.67, 2.85, 16.8, -0.62], ["Ti", 1.88, 2, 11, 2.59, 2.84, 16.6, -0.53], ["Ti", 2.2, 2, 14, 2.76, 3.04, 18.7, -0.16], ["Ti", 3.29, 2, 11, 2.59, 2.84, 16.7, 0.49], ["Ti", 2.3, 2, 12, 2.77, 2.94, 17.8, -0.18], ["Ti", 3.64, 2, 12, 2.83, 2.95, 18.1, 0.21], ["Ti", 3.35, 2, 12, 2.81, 2.92, 17.3, 0.05], ["Ti", 3.95, 2, 12, 2.82, 2.94, 17.9, 0.17], ["Ti", "bulk", null, 12, 2.87, 2.9, 17.3, 0.0]]}, "r²SCAN_structure": {"about": "The relaxed bicrystal, in Cartesian Å. One boundary lies at z = 13.45, and the other at about 0.", "cell": [[4.638, 0.0, 0.0], [0.0, 10.585, 0.0], [0.0, 0.0, 26.893]], "atoms": ["Ti 1.16 9.89 0.60", "Ti 3.48 0.64 0.61", "Ti 3.48 3.26 0.70", "Ti 1.16 7.17 0.79", "Ti 3.48 8.71 1.88", "Ti 1.16 4.45 2.07", "Ti 1.16 1.69 2.20", "Ti 3.48 5.97 2.30", "Ti 3.48 3.20 3.29", "Ti 1.16 9.32 3.35", "Ti 3.48 0.39 3.64", "Ti 1.16 6.55 3.95", "Ti 3.48 8.13 4.56", "Ti 1.16 3.63 4.76", "Ti 3.48 5.27 5.23", "Ti 1.16 0.84 5.30", "Ti 3.48 2.44 5.95", "Ti 1.16 8.54 6.13", "Ti 3.48 10.17 6.59", "Ti 1.16 5.70 6.86", "Ti 3.48 7.34 7.32", "Ti 1.16 2.86 7.49", "Ti 3.48 4.46 8.15", "Ti 1.16 0.03 8.21", "Ti 3.48 1.66 8.69", "Ti 1.16 7.75 8.88", "Ti 3.48 9.33 9.50", "Ti 1.16 4.91 9.81", "Ti 3.48 6.56 10.09", "Ti 1.16 2.10 10.16", "Ti 1.16 9.90 11.15", "Ti 3.48 3.60 11.24", "Ti 3.48 0.84 11.38", "Ti 1.16 7.17 11.56", "Ti 3.48 8.71 12.65", "Ti 1.16 2.03 12.74", "Ti 1.16 4.65 12.84", "Ti 3.48 5.99 12.85", "Ti 3.48 0.69 14.05", "Ti 1.16 9.94 14.06", "Ti 1.16 7.33 14.15", "Ti 3.48 3.41 14.24", "Ti 1.16 1.87 15.33", "Ti 3.48 6.14 15.52", "Ti 3.48 8.89 15.65", "Ti 1.16 4.61 15.75", "Ti 1.16 7.39 16.74", "Ti 3.48 1.27 16.80", "Ti 1.16 10.20 17.08", "Ti 3.48 4.03 17.39", "Ti 1.16 2.45 18.01", "Ti 3.48 6.95 18.21", "Ti 1.16 5.32 18.68", "Ti 3.48 9.75 18.74", "Ti 1.16 8.15 19.40", "Ti 3.48 2.04 19.58", "Ti 1.16 0.41 20.03", "Ti 3.48 4.88 20.31", "Ti 1.16 3.25 20.76", "Ti 3.48 7.73 20.94", "Ti 1.16 6.13 21.60", "Ti 3.48 10.56 21.66", "Ti 1.16 8.92 22.13", "Ti 3.48 2.84 22.33", "Ti 1.16 1.26 22.95", "Ti 3.48 5.68 23.26", "Ti 1.16 4.02 23.54", "Ti 3.48 8.49 23.60", "Ti 3.48 0.68 24.59", "Ti 1.16 6.99 24.69", "Ti 1.16 9.74 24.82", "Ti 3.48 3.42 25.01", "Ti 1.16 1.88 26.10", "Ti 3.48 8.55 26.19", "Ti 3.48 5.93 26.28", "Ti 1.16 4.60 26.29"]}, "notes_on_the_results": {"doubts": ["Few or none of the search's random starts led straight to this form, so a lower one may well exist.", "With all its atoms free, the cleaved cell's thin grains or its second boundary changed, and r²SCAN's work of separation was 3.41 J/m². So the half of it around that boundary was held, which can leave the work a few per cent high.", "On the final mesh the cleaved cell has a force of 0.5 eV/Å left, counting its held atoms.", "53% of the cell's atoms fit neither grain, so this is a wide layer, perhaps of another phase, whose energy needn't be a sharp boundary's and may depend on the cell.", "The bicrystal was relaxed, and its form chosen, in an electronic state 0.10 eV above the one whose energy is given.", "In r²SCAN the bicrystal is spin-polarised.", "In r²SCAN, PBEsol and RPBE the cleaved cell is spin-polarised."]}, "run_times": ["search for the boundary's low forms, on the learned potential NEP89 (in LAMMPS) and the learned potential PET-MAD, 6 runs: 759 to 1,023 s each on 16 vCPUs (AMD EPYC, Intel Xeon).", "r²SCAN relaxation of the bulk, in our DFT code (2 atoms): 21 s on 16 vCPUs (AMD EPYC).", "r²SCAN relaxation of one form of the boundary, with single points of it and of the perfect crystal, in our DFT code, 3 runs (76 atoms): 262 to 1,248 s each on 16 vCPUs (AMD EPYC 9R45, Intel Xeon).", "r²SCAN single points of the bicrystal and the perfect crystal, in our DFT code, 2 runs (76 atoms): 102 to 141 s each on one H100.", "search for the weakest cut, on the learned potential PET-MAD, 4 runs (76 atoms): 76 to 109 s each on 16 vCPUs (AMD EPYC, Intel Xeon).", "r²SCAN relaxation and single point of the cleaved cell, in our DFT code, 9 runs (40 to 76 atoms): 171 to 815 s each on one H100.", "r²SCAN relaxation of one form of the boundary, with single points of it and of the perfect crystal, in our DFT code (76 atoms): 63 s on one H100.", "PBEsol relaxation of the bulk, in our DFT code (2 atoms): 16 s on 16 vCPUs (AMD EPYC).", "PBEsol single points of the bicrystal and the perfect crystal, in our DFT code (76 atoms): 27 s on one H100.", "PBEsol single point of the cleaved cell, in our DFT code (76 atoms): 48 s on one H100.", "RPBE relaxation of the bulk, in our DFT code (2 atoms): 20 s on 16 vCPUs (AMD EPYC).", "RPBE single points of the bicrystal and the perfect crystal, in our DFT code (76 atoms): 74 s on one H100.", "RPBE single point of the cleaved cell, in our DFT code (76 atoms): 67 s on one H100.", "search for the perfect crystal's weakest flat cut, on the learned potential PET-MAD (40 atoms): 35 s on 8 vCPUs (AMD EPYC)."]}